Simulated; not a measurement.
{"formula": "Na2Mg(CO3)2", "space_group": "R-3", "property": "the elastic constants, and the bulk, shear and Young's moduli", "method": {"name": "small strains, starting from the crystal as relaxed in rev-vdW-DF2", "program": "VASP 6.6.1", "run_in": "rev-vdW-DF2", "as_run": ["VASP strained the relaxed crystal, in rev-vdW-DF2."], "by_quantity": ["bulk modulus: rev-vdW-DF2, Hill's mean"], "in_general": "The cell is strained slightly along each independent direction, its atoms are relaxed, and the elastic constants are read from the stresses, in the ground state's own method and magnetic order. The moduli are Hill's means for a dense polycrystal at 0 K. They say how a perfect crystal gives at first, and nothing of when it yields or breaks. Our DFT code, VASP or ABINIT gives the forces and stresses, and our own scripts fit the constants to them. Outside our DFT code they also relax the atoms, and they correct VASP's stress for its cutoff."}, "notes": ["VASP strained the relaxed crystal, in rev-vdW-DF2."], "caution": "Some of these results are doubtful; see the notes after them.", "structure": {"cell": {"a": 4.956, "c": 16.333}, "sites": [["Na", "6c", 0, 0, 0.1982], ["Mg", "3a", 0, 0, 0], ["C", "6c", 0, 0, 0.4095], ["O", "18f", 0.0434, 0.4488, 0.2558]], "relaxed_in": "rev-vdW-DF2", "starting_structure": "a measured one from the Crystallography Open Database"}, "values": {"bulk_modulus_in_GPa": 72, "shear_modulus_in_GPa": 39, "Young's_modulus_in_GPa": 99}, "notes_on_the_results": {"notes": ["Elastic constants in GPa (atoms relaxed under strains of about 1%, x along a and y in the plane of a and b): C₁₁ = 176, C₁₂ = 47.2, C₁₃ = 31.7, C₃₃ = 101, C₄₄ = 23.6, C₁₄ = −12.7, C₁₅ = 5.3.", "A polycrystal, by Hill's mean: bulk modulus 72.0 GPa, shear modulus 38.9 GPa, Young's modulus 98.8 GPa, Poisson's ratio 0.27. The crystal is so anisotropic that the mean is only a rough guide, since Reuss's and Voigt's bounds put the shear modulus between 32.5 and 45.3 GPa."]}, "run_times": {"this_calculation": ["The learned potential PET-OMat, finite-difference Hessian to precondition DFT's relaxation, 5 runs (11 atoms): 8 to 9 s each on 4 vCPUs (Intel Xeon), summing to 41 s.", "VASP, rev-vdW-DF2 relaxation in a fixed cell for the elastic constants, 5 runs (11 atoms, 196 k-points): from 79 s (2 steps) to 4.6 min (3 steps) on 16 vCPUs (AMD EPYC), summing to 18 min.", "Together these used 4.9 vCPU-hours."]}}